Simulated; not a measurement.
{"formula": "Rb8Au3OBr3", "space_group": "R-3m", "property": "relaxed structure and formation energy", "method": {"name": "r²SCAN+rVV10", "program": "our DFT code"}, "notes": ["A learned potential took the relaxation's first steps, and DFT finished it. No distortion of lower symmetry was looked for, except any that an order of spins or orbitals brings, so the crystal may be unstable against one.", "The values with spin–orbit coupling rest on a further run, with no atom moved. All the others leave it out. In our tests on six compounds, our DFT code and VASP differed by 0.01 eV per atom on average in the coupling's effect on the formation energy.", "The hull is built from a list of measured and predicted phases of these elements, in the same method. Most of those were relaxed by a learned potential and then loosely by DFT, which in a few left the potential's cell as it was.", "In our tests the cohesive energies of 22 transition metals missed by 0.4 eV per atom on average, and a compound carries its elements' errors in proportion.", "A label such as Rb1 counts that element's sites, in the structure's order.", "The formation energy is relative to bcc Rb, fcc Au, O₂ molecules and solid Br₂.", "Our list of phases has no other structure of this formula, so none was compared.", "In our tests on compounds of Rh, Ir, Pd, Pt or Au with oxygen or a halogen, the gap in r²SCAN+rVV10 was typically 30 to 50% narrower than HSE06's, which may itself be too wide."], "values": {"formation_energy_eV_per_atom": -1.065, "energy_above_hull_meV_per_atom": 69, "cohesive_energy_eV_per_atom": 2.76, "band_gap_eV": 1.66, "gap_is_direct": false, "least_direct_gap_eV": 1.69, "density_g_per_cm3": 4.1, "volume_Å3_per_atom": 41.37, "magnetic_order": "none", "formation_energy_with_spin_orbit_eV_per_atom": -1.037, "band_gap_with_spin_orbit_eV": 1.62, "least_direct_gap_with_spin_orbit_eV": 1.65, "dimensions_of_bonding": 3, "is_polar": false, "nearest_neighbours_Å": {"Rb–O": 2.77, "Rb–Br": 3.37, "Rb–Au": 3.4}, "neighbours": {"Rb1": "3 Br at 3.37 Å and 3 Au at 3.40 Å", "Rb2": "1 O at 2.77 Å, 2 Br at 3.44 Å and 2 Au at 3.44 Å [RbOBr₂, with angles of 88 and 101°]", "Au": "6 Rb (2 at 3.40 and 4 at 3.44 Å) [octahedron, angles 70 to 110°]", "O": "6 Rb at 2.77 Å [ORb₆ octahedron]", "Br": "6 Rb (2 at 3.37 and 4 at 3.44 Å) [BrRb₆ octahedron, angles 69 to 111°]"}, "shortest_distances_of_other_pairs_Å": {"Rb–Rb": 3.9}, "lowest_mixture_of_other_formulas": [{"formula": "Rb6OBr4", "space_group": "R-3c", "share_of_atoms": 0.489, "formation_energy_eV_per_atom": -1.77, "structure_is_from": "the Materials Project"}, {"formula": "RbAu", "space_group": "Cmcm", "share_of_atoms": 0.4, "formation_energy_eV_per_atom": -0.26, "structure_is_from": "Alexandria"}, {"formula": "Rb3OBr", "space_group": "Pnma", "share_of_atoms": 0.111, "formation_energy_eV_per_atom": -1.483, "structure_is_by_analogy": true}], "energy_above_that_mixture_meV_per_atom": 69}, "structure": {"cell": {"a": 9.556, "c": 23.538}, "sites": [["Rb", "6c", 0, 0, 0.251], ["Rb", "18h", 0.136, 0.864, 0.5684], ["Au", "9d", 0.5, 0, 0.5], ["O", "3b", 0, 0, 0.5], ["Br", "9e", 0.5, 0, 0]], "relaxed_in": "r²SCAN+rVV10", "before_relaxation": {"source": "a calculated one from the Alexandria database", "space_group": "R-3m", "cell": {"a": 9.88, "c": 24.094}, "sites": [["Rb", "6c", 0, 0, 0.252], ["Rb", "18h", 0.1342, 0.8658, 0.5684], ["Au", "9d", 0.5, 0, 0.5], ["O", "3b", 0, 0, 0.5], ["Br", "9e", 0.5, 0, 0]]}}, "notes_on_the_results": {"notes": ["The RbAu in the mixture lies 20 meV per atom below a measured form, which is in space group Pm-3m (COD 1517938).", "No moments survive from a start with parallel spins.", "The band gap is indirect, from the zone-boundary point k = (0.5, 0, 0.5) to the zone-boundary point k = (0, 0, 1.5). The least direct gap lies at the zone-boundary point k = (0, 0, 1.5). Here k is in the reciprocal axes of the conventional cell."], "on_the_method": {"known_error": "On compounds with a large volume per atom in our tests, it missed measured formation enthalpies by 0.06 eV per atom and volumes by 1.7% on average. Its competing phases and elements may have used any of our builds. Put on one zero, their energies agreed within 0.13 meV per atom in nine of ten, but about one magnetic run in fifty ended in another state."}}, "run_times": {"relaxation_and_ground_state": ["The learned potential PET-MAD, first guess at the structure, which DFT may not use (15 atoms): 17 s on 4 vCPUs (AMD EPYC).", "Our DFT code, r²SCAN+rVV10 single point, 2 runs (15 atoms): 10 s (2×2×2 k-mesh) and 24 s (16 k-points, spin-polarised) on 4 vCPUs (Intel Xeon).", "Our DFT code, r²SCAN+rVV10 relaxation, 2 runs (15 atoms): 9 s (16 k-points, 5 steps) and 12 s (4×4×4 k-mesh, 2 steps) on 16 vCPUs (Intel Xeon).", "Our DFT code, r²SCAN+rVV10 single point with band energies, 2 runs (15 atoms, 16 k-points): 13 s (bands at 26 k-points) and 15 s (bands at 27 k-points) on 16 vCPUs (Intel Xeon).", "Our DFT code, r²SCAN+rVV10+SOC single point with band energies (15 atoms, 2×2×2 k-mesh, bands at 10 k-points): 17 s on 16 vCPUs (Intel Xeon).", "Together these used 21 vCPU-minutes."]}}